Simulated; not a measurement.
{"formula": "Hf2TiNi2", "space_group": "Immm", "property": "electric field gradients and quadrupole couplings", "method": {"name": "r²SCAN", "program": "our DFT code", "known_error": "In our tests on 74 crystals, 83 quadrupole couplings of various elements lay typically 10% from the measured ones, and within 25% four times in five, though small ones can be far off."}, "notes": ["The gradients are for atoms at rest. Vzz is the tensor's principal value of largest size. A coupling is the size of eQVzz/h, for the isotope's tabulated quadrupole moment Q (Stone, IAEA, INDC(NDS)-0833, 2021).", "Spin–orbit coupling is left out, which can move the gradients at and beside Hf. In our tests it moved some heavy elements' by next to nothing, and Bi's in Bi₂Se₃ by over half.", "The gradient at Ni is less sure than the known error says. In our repeats of gradients over 0.3 × 10²¹ V/m² that passed our other checks, our DFT code's and VASP's sizes differed by over a quarter at 17 of 48 sites of Ni and 12 of 44 of Ir, against 4% of all others."], "caution": "Some of these results are doubtful; see the notes after them.", "structure": {"cell": {"a": 3.321, "b": 5.766, "c": 8.565}, "sites": [["Hf", "4i", 0, 0, 0.2966], ["Ti", "2b", 0, 0.5, 0.5], ["Ni", "4g", 0, 0.2911, 0]], "relaxed_in": "r²SCAN", "starting_structure": "a calculated one from the Alexandria database"}, "values": {"sites": {"Hf": {"Vzz_1e21_V_per_m2": -3.56, "asymmetry": 0.83, "isotope": "177Hf", "quadrupole_coupling_size_MHz": 290, "highest_NQR_line_MHz": 57.5}, "Ti": {"Vzz_1e21_V_per_m2": 2.06, "asymmetry": 0.29, "Vzz_axis": "along c", "isotope": "49Ti", "quadrupole_coupling_size_MHz": 12.3, "highest_NQR_line_MHz": 2.62}, "Ni": {"Vzz_1e21_V_per_m2": 6.71, "asymmetry": 0.36, "isotope": "61Ni", "quadrupole_coupling_size_MHz": 26.3, "highest_NQR_line_MHz": 13.4}}}, "ground_state": {"method": "r²SCAN", "program": "our DFT code", "energy_above_hull_meV_per_atom": 73, "magnetic_order": "none"}, "notes_on_the_results": {"notes": ["At Hf and Ni, a coarser mesh of k-points may change the gradient by up to a quarter, or by 0.04 × 10²¹ V/m² where it is small.", "Where the asymmetry is near 1, Vzz's sign and axis say little."]}, "run_times": {"this_property": ["Our DFT code, r²SCAN single point with electric field gradients (5 atoms, 5,120 k-points): 13 s on 16 vCPUs (AMD EPYC).", "Our DFT code, r²SCAN single point with electric field gradients (5 atoms, 2,304 k-points): 29 s on 4 vCPUs (AMD EPYC).", "Together these used 5.4 vCPU-minutes."]}}